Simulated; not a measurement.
{"formula": "Y(NH3)5(BH4)3", "space_group": "P6_3", "property": "electric field gradients and quadrupole couplings", "method": {"name": "r²SCAN+rVV10", "program": "dft", "known_error": "In our tests on 74 crystals, 83 quadrupole couplings of various elements lay typically 10% from the measured ones, and within 25% four times in five, though small ones can be far off."}, "notes": ["The gradients are for atoms at rest. Vzz is the tensor's principal value of largest size. A coupling is the size of eQVzz/h, for the isotope's tabulated quadrupole moment Q (Stone, IAEA, INDC(NDS)-0833, 2021). A site's number counts its element's sites in the structure's order.", "Our tests had no ²H, and no ¹⁴N in a molecule. Where water or a CH₃, NH₃ or NH₄ group turns, a measured coupling is an average, and can be far smaller.", "The remaining notes are on the crystal's structure and ground state.", "In a crystal of molecules, the gap in r²SCAN+rVV10 was typically 35 to 45% narrower than by G₀W₀ in our tests."], "caution": "Some of these results are doubtful; see the notes after them.", "values": {"sites": {"N1": {"Vzz_1e21_V_per_m2": -6.52, "asymmetry": 0.0, "isotope": "14N", "quadrupole_coupling_size_MHz": 3.22, "highest_NQR_line_MHz": 2.42}, "N2": {"Vzz_1e21_V_per_m2": -6.07, "asymmetry": 0.0, "isotope": "14N", "quadrupole_coupling_size_MHz": 3.0, "highest_NQR_line_MHz": 2.25}, "N3": {"Vzz_1e21_V_per_m2": -5.88, "asymmetry": 0.2, "isotope": "14N", "quadrupole_coupling_size_MHz": 2.91, "highest_NQR_line_MHz": 2.32}, "H1": {"Vzz_1e21_V_per_m2": 1.76, "asymmetry": 0.04, "isotope": "2H", "quadrupole_coupling_size_MHz": 0.122, "highest_NQR_line_MHz": 0.092}, "H2": {"Vzz_1e21_V_per_m2": 1.84, "asymmetry": 0.05, "isotope": "2H", "quadrupole_coupling_size_MHz": 0.127, "highest_NQR_line_MHz": 0.097}, "H3": {"Vzz_1e21_V_per_m2": 3.46, "asymmetry": 0.08, "isotope": "2H", "quadrupole_coupling_size_MHz": 0.239, "highest_NQR_line_MHz": 0.184}, "H4": {"Vzz_1e21_V_per_m2": 3.52, "asymmetry": 0.09, "isotope": "2H", "quadrupole_coupling_size_MHz": 0.243, "highest_NQR_line_MHz": 0.188}, "H5": {"Vzz_1e21_V_per_m2": 3.58, "asymmetry": 0.07, "isotope": "2H", "quadrupole_coupling_size_MHz": 0.247, "highest_NQR_line_MHz": 0.19}, "H6": {"Vzz_1e21_V_per_m2": 1.71, "asymmetry": 0.12, "isotope": "2H", "quadrupole_coupling_size_MHz": 0.118, "highest_NQR_line_MHz": 0.092}, "H7": {"Vzz_1e21_V_per_m2": 1.84, "asymmetry": 0.04, "isotope": "2H", "quadrupole_coupling_size_MHz": 0.127, "highest_NQR_line_MHz": 0.096}, "H8": {"Vzz_1e21_V_per_m2": 3.33, "asymmetry": 0.07, "isotope": "2H", "quadrupole_coupling_size_MHz": 0.23, "highest_NQR_line_MHz": 0.177}, "H9": {"Vzz_1e21_V_per_m2": 3.42, "asymmetry": 0.09, "isotope": "2H", "quadrupole_coupling_size_MHz": 0.236, "highest_NQR_line_MHz": 0.183}, "Y": {"Vzz_1e21_V_per_m2": -6.23, "asymmetry": 0.0}, "B": {"Vzz_1e21_V_per_m2": -0.51, "asymmetry": 0.99, "isotope": "11B", "quadrupole_coupling_size_MHz": 0.499, "highest_NQR_line_MHz": 0.288}}}, "structure": {"cell": {"a": 9.124, "c": 9.247}, "sites": [["N", "2b", "1/3", "2/3", 0], ["N", "2b", "1/3", "2/3", 0.5274], ["N", "6c", 0.0681, 0.39, 0.3131], ["H", "6c", 0.0472, 0.6665, 0.3648], ["H", "6c", 0.0246, 0.218, 0.7177], ["H", "6c", 0.066, 0.2922, 0.2583], ["H", "6c", 0.0383, 0.6071, 0.7858], ["H", "6c", 0.054, 0.3533, 0.4186], ["H", "6c", 0.0778, 0.6437, 0.1524], ["H", "6c", 0.1519, 0.471, 0.7419], ["H", "6c", 0.2292, 0.5682, 0.5742], ["H", "6c", 0.2358, 0.5598, 0.9557], ["Y", "2b", "1/3", "2/3", 0.2692], ["B", "6c", 0.0136, 0.3425, 0.7444]], "relaxed_in": "r²SCAN+rVV10", "starting_structure": "a calculated one from the Materials Project"}, "ground_state": {"method": "r²SCAN+rVV10", "program": "dft", "energy_above_hull_meV_per_atom": 35, "magnetic_order": "none"}, "notes_on_the_results": {"notes": ["By Löwdin's projections, B's p orbital along the axis of Vzz holds 0.99 electrons, and the two across it 0.91 each on average. These counts move charge from anions to cations, so they compare only between sites with like neighbours, and to about 0.03 electron. In our tests an imbalance of under 0.2 electron followed the gradient poorly.", "Where the asymmetry is near 1, Vzz's sign and axis say little."]}, "run_times": {"this_property": ["r²SCAN+rVV10 single point with electric field gradients (72 atoms, 4×4×4 k-mesh): 14 s on 16 vCPUs (AMD EPYC).", "r²SCAN+rVV10 single point (72 atoms, 4×4×4 k-mesh): 20 s on 16 vCPUs (AMD EPYC).", "Together these used 9.1 vCPU-minutes."]}}